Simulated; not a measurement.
{"fragment": "Si2H6", "formula": "Si2H6", "covered_by": "PF3*, 5 in the cell, or 4.3 a nm²", "face": "CoSi(100)", "about": "Part of a network of reactions for the thermal atomic layer deposition of CoSi on itself. The slab was cut from the crystal at rev-vdW-DF2's lattice (a = 4.419 Å), and is 7.5 Å thick, with its lowest 50% of atoms held and Co and Si outermost. In rev-vdW-DF2 it had the lowest surface energy, by only 1 to 3%, of 29 endings of 6 low-index faces that aren't polar, each in its smallest cell, at chemical potentials midway between those of the film's equilibria with its two neighbouring solids. In rev-vdW-DF2's tests of this slab with Cl, CO and an adatom, a finer k-mesh than the energies' moved an energy of adsorption by up to 0.008 eV (0.5%), a wider cell (where the site was the same) by 0.005 eV (0.3%), and more held layers by 0.01 eV (0.7%), where the percentages are of those energies' mean size. The clean slab has no moment in rev-vdW-DF2, but r²SCAN+rVV10 has a magnetic state that is 20 meV an atom lower, which isn't used.", "method": "Plane-wave PAW DFT in our DFT code. rev-vdW-DF2 made the structures and vibrations, from starts that learned potentials proposed, and r²SCAN+rVV10, optB88-vdW and RPBE are single points on those structures. optB88-vdW is close kin to rev-vdW-DF2, so their agreement shows little. RPBE has no dispersion, so it binds large fragments too weakly, to the slab and to each other. A star marks what is adsorbed. Energies are electronic, with no zero-point energy unless they say so. PET-MAD ran with D3 dispersion. The slab is Co48Si48, with its lowest 48 atoms held, in a cell of 1.17 nm² by 27.5 Å, with a dipole correction. Its k-mesh is 2×2 shifted for structures and 3×3 for energies, which are extrapolated from a Gaussian smearing of 0.2 eV. Each energy had a search for lower electronic states. rev-vdW-DF2's also tested for a magnet, and the other methods have spin only where it found one. In a bond or a structure the slab's atoms are marked (s) and the layer's (l), and z is from the slab's highest atom under the layer alone. Atoms count as bonded within 1.22 times the sum of their covalent radii plus 0.1 Å, and hollows of different stacking aren't told apart. Wavenumbers are with the slab held still, so by the reduced mass the stretch of a bond to one of its atoms is too low, by up to about half where that atom is much the lighter. The layer is held still too, so the stretch of a heavy atom's bond to one of its light atoms can be several times too low. The layer's copies are spectators, and whatever the equation names is added to them. Every structure has that same count, which stay whole on the slab but are arranged anew, and its energy is taken against the layer alone, as its own search arranged it, which needn't be the lowest way. What is added can squeeze the spectators into the rest of a small cell, which can cost more than on a wide face at this coverage. Only a metal atom that is added, bare or in a complex, may bond to spectators, and not if one of its ligands is their like. Any other bond to one counts as another species, and so as another step. Whether such a layer would form, or last at a process's temperature, isn't tested here.", "the_layer_alone_in_rev-vdW-DF2": {"copies_by_their_bonds": {"P to 1 Co": 5}}, "known_errors": ["Against 9 binding energies of H, O and small molecules on Ru, Rh and Ir, derived from measurements, the mean absolute error was 0.33 eV (29% of the mean size) in rev-vdW-DF2, 0.49 (43%) in r²SCAN+rVV10, 0.33 (29%) in optB88-vdW and 0.29 (25%) in RPBE. In rev-vdW-DF2, all of them were too strong. RPBE's error is mostly that of NH₃ and two alkanes, which it binds too weakly or not at all. In rev-vdW-DF2, 7 differences between them of over 0.2 eV (0.61 on average) were 25% off, and 100% had the right sign. So rev-vdW-DF2 missed our pass mark (0.2 eV and 25%, with differences under 50% off and 85% right in sign). Trends between faces are barely tested. No measured case had a halogen, a precursor or a large ligand, or was on Mo or a compound.", "That check is of clean faces. Among spectators only two values were checked, water's binding among O on Ru and CO's barrier to burning among O on Rh (with 0.44 of a layer, against the measured 0.5), and the mean absolute error was 0.18 eV (20% of the mean size) in rev-vdW-DF2, 0.33 (37%) in r²SCAN+rVV10, 0.18 (21%) in optB88-vdW and 0.27 (30%) in RPBE. These are too few for a pass.", "A lower arrangement may exist. A fragment that is no step's reactant has seldom had such a start.", "Of 161 random states and tops on covered faces, a search twice as long from another seed found one lower by over 0.1 eV for 29 (18%), by 1.12 eV at most, and only a higher one for 25. It found one for 1 of the 2 that had none.", "In 14 random cases with no spin in the narrower cells, VASP's r²SCAN+rVV10 gave the saddles' heights over their two ends within 0.008 eV of this program's on average (1.0% of their mean size), and 0.04 eV at worst."], "search": "The learned potential PET-MAD relaxed 56 starts, and then 32 changes to the lowest. The starts brought the free molecule down onto the layer or into a hole in it, or took its poses from the clean face, so a lower form may lie behind a barrier. Some were set aside, as a spectator rose out of contact with the slab (12 starts); it broke up (3 starts). Another learned potential relaxed the lowest again. DFT relaxed 6 of the proposed structures.", "reaction": "Si2H6(g) → Si2H6*", "its_energy_eV": {"covered": {"rev-vdW-DF2": -1.12, "r²SCAN+rVV10": -1.3, "optB88-vdW": -1.18, "RPBE": 0.03, "range": "1.33 eV, 147% of their mean size (0.18 eV without RPBE)", "signs": "too near zero to tell"}, "clean": {"rev-vdW-DF2": -2.26, "r²SCAN+rVV10": -2.67, "optB88-vdW": -2.06, "RPBE": -1.33}}, "rise_from_the_clean_face_eV": {"rev-vdW-DF2": 1.14, "r²SCAN+rVV10": 1.37, "optB88-vdW": 0.88, "RPBE": 1.37, "range": "0.49 eV, 41% of their mean size (0.49 eV without RPBE)", "signs": "agree"}, "entrance": "PET-MAD pressed the molecule through the layer onto the slab and lifted it off in several ways, and DFT relaxed only the highest point of the lowest one or two, with the height of its centre held and springs that keep its bonds from stretching far, which can raise it. A point whose layer then moved by over 0.8 Å is passed over, so the easiest way in may be lower. It lay 4.6 Å from the slab, and at -0.19 eV against the free molecule in rev-vdW-DF2. So no clear barrier over the gas was seen, but the potential may hide one further in.", "in_rev-vdW-DF2": {"bonded": "Si to 1 Co; H to 1 Co", "bonded_on_the_clean_face": "Si to 1 Co and 1 Si (×2); H to 1 Co (×2)", "bonds_to_the_slab_Å": {"Si5–Co(s)": [2.48], "H8–Co(s)": [1.56]}, "own_bonds_Å": {"Si1–H2": 1.49, "Si1–H3": 1.49, "Si1–H4": 1.5, "Si1–Si5": 2.36, "Si5–H6": 1.49, "Si5–H7": 1.49, "Si5–H8": 1.67}, "bader_charge_e": 0.11, "bader_charges_e": {"Si1": 2.01, "H2": -0.63, "H3": -0.63, "H4": -0.64, "Si5": 1.75, "H6": -0.63, "H7": -0.63, "H8": -0.49}, "work_function_eV": {"the_layer_alone": 5.52, "with_it": 5.37}, "wavenumbers_cm-1": "67 74 102 135 146 189 338 406 423 484 572 693 706 841 871 913 924 1189 1650 2126 2145 2153 2177 2188", "to_the_nearest_spectators_Å": ["H6–F(l) 3.11", "Si5–F(l) 3.17", "Si5–F(l) 3.45"], "structure_Å": "Si1 0.00 0.00 4.43; H2 0.29 -1.45 4.65; H3 -1.46 0.25 4.62; H4 0.77 0.81 5.42; Si5 0.78 0.74 2.32; H6 2.24 0.45 2.32; H7 0.50 2.20 2.27; H8 -0.20 -0.31 1.46; Co(s) 0.16 0.11 0.00; F(l) 5.29 0.58 2.93; F(l) 2.95 2.88 3.19; F(l) 2.15 -2.38 2.87"}, "doubts": ["Some of these results are doubtful; see the notes after them."], "notes_on_the_results": {"doubts": ["In rev-vdW-DF2 1 of 3 starts of Si2H6* on the clean face didn't stay as they were. The lowest of those became SiH3SiH2* + H*, 0.05 eV above the given state, which may be short-lived.", "On PET-MAD 16 of 40 starts of Si2H6* on the clean face broke up, so it may split as it lands. Its state is only the lowest that stayed whole."]}, "run_times": ["a search for a fragment's layers with the learned potential PET-MAD (132 atoms): 3,594 s on 16 vCPUs (AMD EPYC).", "anneals by molecular dynamics, and relaxations with a learned potential, and not DFT (116 atoms): 90 s on one shared H100.", "relaxations with a learned potential, and not DFT, 2 runs (116 to 124 atoms): 1 to 2 s each on one shared H100.", "rev-vdW-DF2 relaxation of a slab in our DFT code, 10 runs (116 to 124 atoms): 124 to 390 s each on 16 vCPUs (AMD EPYC, Intel Xeon).", "rev-vdW-DF2 single point on a slab in our DFT code, with a search for lower electronic states, 5 runs (116 to 124 atoms): 48 to 1,002 s each on 16 vCPUs (AMD EPYC, Intel Xeon).", "a search for a fragment's poses with the learned potential PET-MAD (104 atoms): 581 s on 16 vCPUs (AMD EPYC).", "a search for a fragment's poses among spectators with the learned potential PET-MAD (124 atoms): 1,159 s on 16 vCPUs (AMD EPYC).", "r²SCAN+rVV10 single point on a slab in our DFT code, with a search for lower electronic states, 3 runs (116 to 124 atoms): 554 to 592 s each on 16 vCPUs (Intel Xeon).", "optB88-vdW single point on a slab in our DFT code, with a search for lower electronic states, 3 runs (116 to 124 atoms): 79 to 224 s each on 16 vCPUs (Intel Xeon).", "RPBE single point on a slab in our DFT code, with a search for lower electronic states, 3 runs (116 to 124 atoms): 57 to 177 s each on 16 vCPUs (AMD EPYC, Intel Xeon).", "rev-vdW-DF2 force constants of an adsorbate by finite differences in our DFT code, 2 runs (124 atoms): 361 to 574 s each on 16 vCPUs (AMD EPYC, Intel Xeon).", "rev-vdW-DF2 relaxation with a molecule's height held in our DFT code, with the learned potential PET-MAD choosing the steps, 2 runs (124 atoms): 100 to 160 s each on 16 vCPUs (AMD EPYC)."]}